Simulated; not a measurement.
{"material": "amorphous Be₀.₇Nb₀.₃O₁.₄₅ on Si", "family": "amorphous insulators on silicon, germanium and other cubic channels", "design": {"channel": "Si", "host": "Be", "guest": "Nb", "share": 0.3, "nitrogen": 0}, "what": "one periodic stack of amorphous Be₀.₇Nb₀.₃O₁.₄₅ and Si(001), with two interfaces", "formula": "Be37Nb16O93Si88", "method": "A stack is periodic, with two abrupt interfaces on Si(001), and has no native oxide, interlayer, hydrogen or fixed charge. The insulator has just enough extra anions to take the electrons of the faces' cut bonds. The insulator was melted and quenched between the faces by the learned potential PET-MAD, with every mass set to 25 u, under restraints that keep the channel whole, its back bonds free of anions, the anions apart and the film unpolarised. Then r²SCAN relaxed it for up to about eight steps at one k-point, with the channel's inner planes held, and lined up the two sides by the potentials at their atoms. The insulator's edges are medians over 6 cells of the glass alone, which PET-MAD quenched and r²SCAN relaxed. They are from PBE0 with 1/ε∞ of exact exchange, in one snapshot of PET-MAD's zero-point and 300 K vibrations. The channel's edges are HSE06's at r²SCAN's lattice, with the valence edge raised as spin–orbit coupling raises r²SCAN's. The code is our DFT code, but for the channel's lattice and spin–orbit shift and the glass's ε∞, which are VASP's.", "check_against_measurements": {"summary": "This method failed its check, against internal photoemission from one group on 12 channels and photoemission from seven groups on silicon. Between channels, a change in the insulator's conduction edge over the channel's valence edge was 0.68 eV off (root mean square), where 0.5 was allowed and predicting no change gives 0.70. A change of insulator was 0.69 eV off for electrons, against 0.64, and 0.87 for holes, against 0.92. Without silica, both were about twice as far off as predicting no change. Against internal photoemission, the conduction edges of insulators other than silica lay 0.5 eV too low on silicon, on average, and 0.5 eV too high on germanium. Barriers for holes were 0.7 eV too high on average, and Al₂O₃'s and HfO₂'s on silicon 0.9 to 2.3 eV too high. Nine of the alloy channels weren't compared, SiGe among them. The channel's gap, which the barrier for electrons subtracts, is unchecked, as are the density, the permittivity and the bonds.", "properties": {}}, "caveats": ["The potential feels no long-range field, and it sets where the ions near the interface end up, and so the interface's dipole. Melting eight pairs again in r²SCAN moved their mean barriers by up to 0.7 eV, and the standard errors leave that out.", "A stack has a gap if r²SCAN gives it over 0.3 eV at its one k-point. The others are averaged in, and the mean is unsound if they are the majority.", "By our own rule, a cell is partly crystallised if its cations' strongest Bragg peak is over half a perfect crystal's. Glassy ones have 0.15 to 0.4 of it, and some lie between.", "The hybrid's gaps of these glasses can miss those of real films by about 2 eV either way. Silica's is 9.9 eV against a measured 8.9 (Afanas'ev and Stesmans, 2000)."], "this_stack": {"electron_barrier_ev": null, "hole_barrier_ev": null, "r2scan_gap_at_one_k_point_ev": 0.064}, "mean_of_all_stacks": {"electron_barrier_ev": null, "hole_barrier_ev": null, "percent_with_a_gap": 20.0}, "partly_crystallised": false, "strongest_bragg_peak_of_the_cations": 0.158, "mean_atom_of_the_channel_faces": {"bonds_to_insulator_anions": 2.0, "bonds_to_insulator_cations": 0.0, "bonds_along_the_face": 0.0, "share_with_under_four_bonds": 0.0}, "largest_force_left_ev_angstrom": 0.12, "quench_ps": 14.7, "structure_from_learned_potential": {"lattice_angstrom": [[10.88, 0.0, 0.0], [0.0, 10.88, 0.0], [0.0, 0.0, 30.864]], "sites_fractional": [["Si", 0.9704, 0.9746, 0.4436], ["Si", 0.2625, 0.2662, 0.4466], ["Si", 0.0167, 0.5161, 0.4434], ["Si", 0.2181, 0.7266, 0.4455], ["Si", 0.5219, 0.0208, 0.435], ["Si", 0.7229, 0.2234, 0.4373], ["Si", 0.4778, 0.4673, 0.4494], ["Si", 0.755, 0.7806, 0.4386], ["Si", 0.1251, 0.374, 0.3992], ["Si", 0.3664, 0.1275, 0.3984], ["Si", 0.1167, 0.8693, 0.3992], ["Si", 0.373, 0.6203, 0.4034], ["Si", 0.6141, 0.3715, 0.3977], ["Si", 0.8728, 0.119, 0.3964], ["Si", 0.6252, 0.8807, 0.3902], ["Si", 0.8668, 0.6229, 0.4008], ["Si", 0.9997, 0.2492, 0.3543], ["Si", 0.2449, 0.9961, 0.3548], ["Si", 0.9946, 0.7453, 0.3538], ["Si", 0.2509, 0.5005, 0.3546], ["Si", 0.4941, 0.2472, 0.3525], ["Si", 0.7531, 0.0029, 0.3493], ["Si", 0.494, 0.7441, 0.3542], ["Si", 0.7454, 0.4973, 0.3548], ["Si", 0.125, 0.125, 0.3084], ["Si", 0.375, 0.375, 0.3084], ["Si", 0.125, 0.625, 0.3084], ["Si", 0.375, 0.875, 0.3084], ["Si", 0.625, 0.125, 0.3084], ["Si", 0.875, 0.375, 0.3084], ["Si", 0.625, 0.625, 0.3084], ["Si", 0.875, 0.875, 0.3084], ["Si", 0.0, 0.0, 0.2644], ["Si", 0.25, 0.25, 0.2644], ["Si", 0.0, 0.5, 0.2644], ["Si", 0.25, 0.75, 0.2644], ["Si", 0.5, 0.0, 0.2644], ["Si", 0.75, 0.25, 0.2644], ["Si", 0.5, 0.5, 0.2644], ["Si", 0.75, 0.75, 0.2644], ["Si", 0.125, 0.375, 0.2203], ["Si", 0.375, 0.125, 0.2203], ["Si", 0.125, 0.875, 0.2203], ["Si", 0.375, 0.625, 0.2203], ["Si", 0.625, 0.375, 0.2203], ["Si", 0.875, 0.125, 0.2203], ["Si", 0.625, 0.875, 0.2203], ["Si", 0.875, 0.625, 0.2203], ["Si", 0.0, 0.25, 0.1763], ["Si", 0.25, 0.0, 0.1763], ["Si", 0.0, 0.75, 0.1763], ["Si", 0.25, 0.5, 0.1763], ["Si", 0.5, 0.25, 0.1763], ["Si", 0.75, 0.0, 0.1763], ["Si", 0.5, 0.75, 0.1763], ["Si", 0.75, 0.5, 0.1763], ["Si", 0.125, 0.125, 0.1322], ["Si", 0.375, 0.375, 0.1322], ["Si", 0.125, 0.625, 0.1322], ["Si", 0.375, 0.875, 0.1322], ["Si", 0.625, 0.125, 0.1322], ["Si", 0.875, 0.375, 0.1322], ["Si", 0.625, 0.625, 0.1322], ["Si", 0.875, 0.875, 0.1322], ["Si", 0.0013, 0.004, 0.0874], ["Si", 0.2456, 0.2506, 0.0878], ["Si", 0.0017, 0.5012, 0.0876], ["Si", 0.2467, 0.7526, 0.088], ["Si", 0.5028, 0.9994, 0.0886], ["Si", 0.7527, 0.2482, 0.0882], ["Si", 0.5011, 0.5051, 0.0894], ["Si", 0.7456, 0.752, 0.0875], ["Si", 0.1272, 0.3796, 0.0417], ["Si", 0.3771, 0.1253, 0.0467], ["Si", 0.1289, 0.8833, 0.0428], ["Si", 0.3809, 0.6355, 0.0458], ["Si", 0.632, 0.3832, 0.0478], ["Si", 0.8785, 0.128, 0.042], ["Si", 0.6268, 0.8811, 0.0418], ["Si", 0.8745, 0.6283, 0.045], ["Si", 0.9759, 0.2786, 0.9977], ["Si", 0.2748, 0.9915, 0.999], ["Si", 0.979, 0.7757, 0.0035], ["Si", 0.2897, 0.4831, 0.0043], ["Si", 0.4925, 0.2692, 0.0084], ["Si", 0.7746, 0.9843, 0.9976], ["Si", 0.4778, 0.7794, 0.9992], ["Si", 0.7684, 0.487, 0.0007], ["O", 0.2185, 0.6911, 0.7907], ["O", 0.9709, 0.5836, 0.7355], ["O", 0.706, 0.5366, 0.7243], ["O", 0.0167, 0.8032, 0.8753], ["O", 0.2, 0.2074, 0.4885], ["O", 0.5581, 0.215, 0.9669], ["O", 0.0654, 0.4724, 0.9156], ["O", 0.5334, 0.3956, 0.8569], ["O", 0.8687, 0.38, 0.988], ["O", 0.6633, 0.1151, 0.6511], ["O", 0.6216, 0.1206, 0.4539], ["Be", 0.8805, 0.3453, 0.5022], ["Be", 0.8647, 0.3606, 0.8333], ["O", 0.2411, 0.2675, 0.8256], ["O", 0.8752, 0.0147, 0.5983], ["Be", 0.6091, 0.5229, 0.5359], ["O", 0.0751, 0.6538, 0.6593], ["Be", 0.3182, 0.2001, 0.7919], ["O", 0.0748, 0.1215, 0.7829], ["Nb", 0.6186, 0.6949, 0.741], ["O", 0.7282, 0.0443, 0.9532], ["O", 0.2466, 0.8875, 0.888], ["O", 0.2066, 0.9845, 0.7278], ["Nb", 0.0456, 0.0645, 0.613], ["Nb", 0.0073, 0.1342, 0.8367], ["Be", 0.0617, 0.5464, 0.6956], ["O", 0.7839, 0.2829, 0.4789], ["Be", 0.2604, 0.0202, 0.9032], ["Nb", 0.1401, 0.8591, 0.687], ["Nb", 0.5912, 0.7546, 0.8439], ["O", 0.1348, 0.106, 0.8823], ["O", 0.6119, 0.6676, 0.5539], ["Be", 0.2045, 0.4379, 0.9263], ["Be", 0.9014, 0.7443, 0.8458], ["O", 0.3341, 0.51, 0.8108], ["O", 0.4798, 0.9416, 0.4781], ["O", 0.4489, 0.1427, 0.8061], ["O", 0.6531, 0.6349, 0.8859], ["O", 0.7165, 0.5431, 0.9561], ["O", 0.1061, 0.4779, 0.7991], ["Nb", 0.0533, 0.6489, 0.9044], ["Be", 0.6725, 0.2592, 0.6454], ["O", 0.5719, 0.3551, 0.6445], ["O", 0.6024, 0.1369, 0.7364], ["O", 0.3679, 0.1128, 0.8846], ["O", 0.1668, 0.7733, 0.5733], ["O", 0.3551, 0.244, 0.6574], ["Nb", 0.5455, 0.8306, 0.5183], ["O", 0.7918, 0.7603, 0.7402], ["Nb", 0.4996, 0.4683, 0.804], ["O", 0.632, 0.859, 0.6272], ["Be", 0.1164, 0.1136, 0.5095], ["O", 0.0247, 0.0329, 0.4867], ["Be", 0.2111, 0.5519, 0.7755], ["Be", 0.1457, 0.1712, 0.9332], ["Nb", 0.3231, 0.1032, 0.6869], ["O", 0.7889, 0.3371, 0.6309], ["O", 0.2146, 0.6535, 0.8782], ["Be", 0.2961, 0.6433, 0.8295], ["O", 0.6565, 0.7502, 0.4774], ["O", 0.9004, 0.0155, 0.8521], ["Be", 0.6688, 0.4453, 0.6206], ["O", 0.0397, 0.7077, 0.961], ["Nb", 0.0407, 0.6951, 0.601], ["Be", 0.1316, 0.3627, 0.8233], ["Be", 0.56, 0.8649, 0.6728], ["O", 0.4649, 0.578, 0.7435], ["O", 0.4161, 0.7178, 0.853], ["Nb", 0.5253, 0.0821, 0.8564], ["Be", 0.7793, 0.9566, 0.8376], ["Be", 0.3091, 0.7652, 0.8826], ["O", 0.1121, 0.0973, 0.5615], ["O", 0.8775, 0.8765, 0.987], ["O", 0.8941, 0.618, 0.8787], ["O", 0.0466, 0.808, 0.7349], ["O", 0.7071, 0.1902, 0.57], ["Be", 0.4356, 0.363, 0.6497], ["Be", 0.4908, 0.204, 0.7583], ["Nb", 0.8458, 0.446, 0.7301], ["Be", 0.0484, 0.3341, 0.9059], ["O", 0.8631, 0.8728, 0.4574], ["O", 0.8481, 0.2226, 0.8132], ["Be", 0.9243, 0.3277, 0.6473], ["Nb", 0.7108, 0.0429, 0.5944], ["O", 0.5289, 0.3394, 0.7686], ["Be", 0.273, 0.7861, 0.5387], ["Be", 0.7727, 0.8967, 0.7285], ["O", 0.6746, 0.4411, 0.569], ["Be", 0.6254, 0.6335, 0.936], ["O", 0.518, 0.7346, 0.6916], ["O", 0.368, 0.3673, 0.4606], ["O", 0.0139, 0.3147, 0.8553], ["O", 0.8722, 0.4541, 0.7922], ["Be", 0.9305, 0.7203, 0.7506], ["Nb", 0.7016, 0.7139, 0.6027], ["Be", 0.1348, 0.996, 0.7715], ["Nb", 0.758, 0.1393, 0.7668], ["O", 0.2116, 0.2992, 0.9123], ["Be", 0.7713, 0.3311, 0.5733], ["O", 0.0357, 0.5467, 0.574], ["O", 0.5319, 0.7151, 0.9568], ["O", 0.3864, 0.3701, 0.9972], ["O", 0.5465, 0.9176, 0.8705], ["Be", 0.9869, 0.5529, 0.7896], ["O", 0.8999, 0.346, 0.5515], ["O", 0.9716, 0.455, 0.49], ["O", 0.1256, 0.9074, 0.8098], ["O", 0.3431, 0.189, 0.7421], ["O", 0.1976, 0.0295, 0.6503], ["O", 0.2831, 0.7689, 0.6792], ["O", 0.4599, 0.0029, 0.6796], ["O", 0.9681, 0.4259, 0.682], ["O", 0.6802, 0.0481, 0.8168], ["Be", 0.2621, 0.2171, 0.8729], ["Be", 0.6474, 0.1489, 0.9393], ["Nb", 0.3567, 0.6106, 0.6962], ["O", 0.6521, 0.9336, 0.5486], ["O", 0.6894, 0.5856, 0.6383], ["O", 0.8695, 0.7393, 0.5913], ["O", 0.2601, 0.7829, 0.4905], ["O", 0.3827, 0.498, 0.6548], ["O", 0.5411, 0.5077, 0.4938], ["O", 0.3736, 0.8834, 0.9846], ["O", 0.807, 0.2766, 0.7298], ["O", 0.1161, 0.6201, 0.4582], ["Be", 0.6495, 0.3333, 0.8743], ["O", 0.6209, 0.6017, 0.8034], ["Be", 0.9823, 0.456, 0.5421], ["O", 0.0214, 0.2368, 0.9482], ["O", 0.6306, 0.1902, 0.8887], ["Be", 0.1034, 0.7746, 0.7879], ["O", 0.2242, 0.0607, 0.9545], ["O", 0.6558, 0.9209, 0.7053], ["Be", 0.6012, 0.0522, 0.6936], ["O", 0.5675, 0.8084, 0.7839], ["O", 0.7671, 0.8166, 0.8418], ["O", 0.969, 0.7009, 0.8015], ["O", 0.2606, 0.5295, 0.9562], ["Be", 0.1277, 0.8797, 0.8584], ["O", 0.7721, 0.4027, 0.8709], ["O", 0.4098, 0.8067, 0.5524], ["O", 0.0008, 0.2075, 0.639], ["O", 0.2116, 0.5433, 0.7214], ["O", 0.8449, 0.0078, 0.7481], ["Be", 0.7718, 0.5421, 0.8836], ["O", 0.0287, 0.8849, 0.6407]]}, "structure_after_r2scan": {"lattice_angstrom": [[10.88, 0.0, 0.0], [0.0, 10.88, 0.0], [0.0, 0.0, 30.864]], "sites_fractional": [["Si", 0.9722, 0.9764, 0.4411], ["Si", 0.2653, 0.264, 0.4451], ["Si", 0.0219, 0.5145, 0.441], ["Si", 0.2189, 0.7298, 0.4433], ["Si", 0.5279, 0.0175, 0.4344], ["Si", 0.7248, 0.2248, 0.4356], ["Si", 0.4803, 0.4656, 0.4477], ["Si", 0.7623, 0.779, 0.4343], ["Si", 0.1282, 0.3715, 0.398], ["Si", 0.3694, 0.1232, 0.3989], ["Si", 0.118, 0.8708, 0.3975], ["Si", 0.3761, 0.6216, 0.4037], ["Si", 0.615, 0.3714, 0.3965], ["Si", 0.8745, 0.1212, 0.3954], ["Si", 0.6271, 0.8793, 0.3886], ["Si", 0.8706, 0.6195, 0.3993], ["Si", 0.0008, 0.2498, 0.3533], ["Si", 0.2465, 0.9968, 0.354], ["Si", 0.9957, 0.7454, 0.353], ["Si", 0.2528, 0.5013, 0.3544], ["Si", 0.4941, 0.2458, 0.3524], ["Si", 0.7543, 0.0043, 0.3489], ["Si", 0.4943, 0.7437, 0.3535], ["Si", 0.7457, 0.4968, 0.3539], ["Si", 0.125, 0.125, 0.3084], ["Si", 0.375, 0.375, 0.3084], ["Si", 0.125, 0.625, 0.3084], ["Si", 0.375, 0.875, 0.3084], ["Si", 0.625, 0.125, 0.3084], ["Si", 0.875, 0.375, 0.3084], ["Si", 0.625, 0.625, 0.3084], ["Si", 0.875, 0.875, 0.3084], ["Si", 0.0, 0.0, 0.2644], ["Si", 0.25, 0.25, 0.2644], ["Si", 0.0, 0.5, 0.2644], ["Si", 0.25, 0.75, 0.2644], ["Si", 0.5, 0.0, 0.2644], ["Si", 0.75, 0.25, 0.2644], ["Si", 0.5, 0.5, 0.2644], ["Si", 0.75, 0.75, 0.2644], ["Si", 0.125, 0.375, 0.2203], ["Si", 0.375, 0.125, 0.2203], ["Si", 0.125, 0.875, 0.2203], ["Si", 0.375, 0.625, 0.2203], ["Si", 0.625, 0.375, 0.2203], ["Si", 0.875, 0.125, 0.2203], ["Si", 0.625, 0.875, 0.2203], ["Si", 0.875, 0.625, 0.2203], ["Si", 0.0, 0.25, 0.1763], ["Si", 0.25, 0.0, 0.1763], ["Si", 0.0, 0.75, 0.1763], ["Si", 0.25, 0.5, 0.1763], ["Si", 0.5, 0.25, 0.1763], ["Si", 0.75, 0.0, 0.1763], ["Si", 0.5, 0.75, 0.1763], ["Si", 0.75, 0.5, 0.1763], ["Si", 0.125, 0.125, 0.1322], ["Si", 0.375, 0.375, 0.1322], ["Si", 0.125, 0.625, 0.1322], ["Si", 0.375, 0.875, 0.1322], ["Si", 0.625, 0.125, 0.1322], ["Si", 0.875, 0.375, 0.1322], ["Si", 0.625, 0.625, 0.1322], ["Si", 0.875, 0.875, 0.1322], ["Si", 0.0019, 0.0031, 0.0875], ["Si", 0.2473, 0.249, 0.0873], ["Si", 0.0024, 0.4993, 0.0871], ["Si", 0.2475, 0.7512, 0.0882], ["Si", 0.5034, 0.9989, 0.0883], ["Si", 0.7523, 0.2489, 0.0877], ["Si", 0.5022, 0.5042, 0.0889], ["Si", 0.7467, 0.7497, 0.0875], ["Si", 0.1281, 0.3769, 0.0408], ["Si", 0.3794, 0.125, 0.0453], ["Si", 0.129, 0.881, 0.0429], ["Si", 0.3795, 0.6328, 0.0454], ["Si", 0.6318, 0.383, 0.0458], ["Si", 0.8773, 0.125, 0.0418], ["Si", 0.6272, 0.878, 0.042], ["Si", 0.8746, 0.6256, 0.044], ["Si", 0.9761, 0.2735, 0.9979], ["Si", 0.2779, 0.9849, 0.9998], ["Si", 0.9789, 0.7747, 0.0038], ["Si", 0.289, 0.4818, 0.0031], ["Si", 0.492, 0.2707, 0.0061], ["Si", 0.7748, 0.9792, 0.9979], ["Si", 0.4795, 0.775, 0.9995], ["Si", 0.7729, 0.4826, 0.9986], ["O", 0.2199, 0.675, 0.7887], ["O", 0.9761, 0.5686, 0.7353], ["O", 0.7132, 0.5152, 0.7242], ["O", 0.0186, 0.7904, 0.8746], ["O", 0.204, 0.2053, 0.4876], ["O", 0.5581, 0.2205, 0.9635], ["O", 0.0648, 0.4622, 0.9156], ["O", 0.533, 0.3816, 0.8599], ["O", 0.8717, 0.3755, 0.9847], ["O", 0.6654, 0.1048, 0.6486], ["O", 0.6257, 0.12, 0.4523], ["Be", 0.8867, 0.3443, 0.4999], ["Be", 0.8624, 0.3517, 0.8359], ["O", 0.2419, 0.256, 0.8273], ["O", 0.8866, 0.9961, 0.5993], ["Be", 0.6207, 0.5094, 0.5336], ["O", 0.0922, 0.6286, 0.6582], ["Be", 0.3231, 0.1921, 0.7942], ["O", 0.0674, 0.1102, 0.7859], ["Nb", 0.6265, 0.6692, 0.7437], ["O", 0.7244, 0.0369, 0.9534], ["O", 0.2494, 0.8764, 0.8874], ["O", 0.1981, 0.9862, 0.7284], ["Nb", 0.0572, 0.051, 0.6121], ["Nb", 0.0033, 0.124, 0.8399], ["Be", 0.0681, 0.528, 0.6957], ["O", 0.7858, 0.2886, 0.4766], ["Be", 0.2615, 0.0076, 0.9048], ["Nb", 0.1494, 0.8535, 0.6891], ["Nb", 0.5934, 0.744, 0.8451], ["O", 0.1347, 0.0954, 0.8831], ["O", 0.6406, 0.6546, 0.5505], ["Be", 0.2039, 0.4288, 0.9272], ["Be", 0.903, 0.7296, 0.847], ["O", 0.3336, 0.496, 0.8113], ["O", 0.4922, 0.9349, 0.478], ["O", 0.4519, 0.1299, 0.8067], ["O", 0.6522, 0.6258, 0.8859], ["O", 0.7274, 0.5358, 0.9509], ["O", 0.1071, 0.4619, 0.7991], ["Nb", 0.0565, 0.6395, 0.9063], ["Be", 0.6773, 0.2477, 0.6441], ["O", 0.5787, 0.3463, 0.6424], ["O", 0.607, 0.1288, 0.7368], ["O", 0.3676, 0.101, 0.8851], ["O", 0.1911, 0.7565, 0.5739], ["O", 0.3534, 0.2518, 0.6576], ["Nb", 0.5611, 0.8179, 0.5154], ["O", 0.7954, 0.7464, 0.738], ["Nb", 0.4999, 0.4539, 0.8076], ["O", 0.6613, 0.8343, 0.6264], ["Be", 0.1207, 0.1096, 0.5078], ["O", 0.0256, 0.0356, 0.4842], ["Be", 0.2138, 0.5336, 0.7762], ["Be", 0.1457, 0.1614, 0.9349], ["Nb", 0.3193, 0.113, 0.6883], ["O", 0.7965, 0.3213, 0.6291], ["O", 0.2148, 0.6438, 0.8765], ["Be", 0.2955, 0.6319, 0.8294], ["O", 0.6654, 0.7415, 0.4734], ["O", 0.8972, 0.0043, 0.854], ["Be", 0.6803, 0.4307, 0.6183], ["O", 0.043, 0.7054, 0.9614], ["Nb", 0.0659, 0.6737, 0.6002], ["Be", 0.1319, 0.35, 0.8255], ["Be", 0.6048, 0.8268, 0.672], ["O", 0.4654, 0.5621, 0.7444], ["O", 0.4155, 0.7061, 0.8513], ["Nb", 0.526, 0.07, 0.8581], ["Be", 0.7777, 0.9436, 0.8393], ["Be", 0.3116, 0.7526, 0.8829], ["O", 0.1192, 0.0828, 0.5599], ["O", 0.8778, 0.8727, 0.9848], ["O", 0.8957, 0.6076, 0.8811], ["O", 0.0498, 0.7939, 0.7339], ["O", 0.726, 0.1749, 0.5668], ["Be", 0.4427, 0.3616, 0.6493], ["Be", 0.495, 0.1938, 0.7599], ["Nb", 0.8543, 0.4269, 0.7314], ["Be", 0.047, 0.324, 0.9076], ["O", 0.8651, 0.8741, 0.4542], ["O", 0.8436, 0.2136, 0.8153], ["Be", 0.9306, 0.3119, 0.6473], ["Nb", 0.7233, 0.0314, 0.5936], ["O", 0.5359, 0.3287, 0.7713], ["Be", 0.2838, 0.7719, 0.5352], ["Be", 0.7731, 0.8851, 0.7297], ["O", 0.6834, 0.4242, 0.5666], ["Be", 0.6267, 0.6285, 0.9362], ["O", 0.5413, 0.7123, 0.6918], ["O", 0.3694, 0.3671, 0.4586], ["O", 0.0132, 0.3046, 0.8566], ["O", 0.8753, 0.4414, 0.7933], ["Be", 0.9335, 0.7059, 0.7499], ["Nb", 0.7301, 0.694, 0.5994], ["Be", 0.1312, 0.9875, 0.7732], ["Nb", 0.7594, 0.1251, 0.7687], ["O", 0.2116, 0.2901, 0.9131], ["Be", 0.7838, 0.3171, 0.5711], ["O", 0.0642, 0.5287, 0.571], ["O", 0.5345, 0.7092, 0.957], ["O", 0.3873, 0.3715, 0.9927], ["O", 0.5491, 0.9044, 0.8715], ["Be", 0.9893, 0.54, 0.7905], ["O", 0.9114, 0.3386, 0.5491], ["O", 0.9794, 0.4522, 0.4879], ["O", 0.1279, 0.8922, 0.8092], ["O", 0.345, 0.1911, 0.7445], ["O", 0.2052, 0.0239, 0.65], ["O", 0.293, 0.7609, 0.6845], ["O", 0.4556, 0.0226, 0.6825], ["O", 0.9751, 0.4078, 0.6825], ["O", 0.6792, 0.0333, 0.8173], ["Be", 0.2618, 0.2054, 0.8747], ["Be", 0.6469, 0.1428, 0.9402], ["Nb", 0.3573, 0.5972, 0.6987], ["O", 0.659, 0.923, 0.5495], ["O", 0.7149, 0.5669, 0.6354], ["O", 0.8974, 0.7191, 0.587], ["O", 0.2519, 0.7913, 0.4886], ["O", 0.3912, 0.4969, 0.6542], ["O", 0.5464, 0.5015, 0.4925], ["O", 0.3763, 0.8789, 0.983], ["O", 0.8173, 0.2583, 0.7304], ["O", 0.1199, 0.6199, 0.4551], ["Be", 0.651, 0.3216, 0.8777], ["O", 0.623, 0.5824, 0.8044], ["Be", 1.0, 0.4437, 0.5395], ["O", 0.0201, 0.2267, 0.9481], ["O", 0.6342, 0.1774, 0.8885], ["Be", 0.1055, 0.7595, 0.788], ["O", 0.225, 0.0509, 0.9545], ["O", 0.6631, 0.9174, 0.7029], ["Be", 0.6004, 0.0446, 0.6927], ["O", 0.577, 0.7916, 0.7837], ["O", 0.7708, 0.8034, 0.8416], ["O", 0.9704, 0.6868, 0.8012], ["O", 0.2568, 0.5289, 0.9546], ["Be", 0.1303, 0.866, 0.8583], ["O", 0.7727, 0.3925, 0.874], ["O", 0.4243, 0.7698, 0.5445], ["O", 0.0087, 0.1951, 0.6366], ["O", 0.2158, 0.5198, 0.7218], ["O", 0.8465, 0.9928, 0.7506], ["Be", 0.7744, 0.5289, 0.894], ["O", 0.0478, 0.8679, 0.6401]]}, "definitions": "The barrier for holes is the channel's valence edge less the insulator's, and that for electrons is the insulator's conduction edge less the channel's. By our own rule, the glass's valence edge passes over one filled level for every 20 anions, which in oxides usually puts it 0.2 to 0.7 eV under the highest, and with nitrogen can put it further. Its conduction edge passes over up to as many empty levels that are spread over fewer than ten atoms.", "notes_on_the_results": {"why_null": "Most of this design's stacks have no gap, so charge can cross their interfaces and pin the line-up. The mean barriers are left null, as are those of each stack with no gap."}, "run_times": ["r²SCAN and HSE06 on the channel's crystal in our DFT code (8 atoms): 26 s on 16 vCPUs (Intel Xeon).", "melt, quench and vibrations of the glass with PET-MAD, 6 runs (130 atoms): 1,190 to 4,133 s each on 4 vCPUs (AMD EPYC, Intel Xeon).", "r²SCAN relaxation of the glass in our DFT code, 6 runs (130 atoms): 104 to 1,177 s each on 16 vCPUs (AMD EPYC, Intel Xeon).", "levels of the glass in our DFT code, once with HSE06 and twice with dielectric-dependent PBE0, 6 runs (130 atoms): 264 to 456 s each on 16 vCPUs (AMD EPYC, Intel Xeon).", "melt and quench of the insulator on the channel with PET-MAD, 10 runs (234 atoms): 614 to 2,981 s each on 16 vCPUs (AMD EPYC, Intel Xeon).", "r²SCAN relaxation of the stack in our DFT code, 10 runs (234 atoms): 98 to 318 s each on 16 vCPUs (AMD EPYC, Intel Xeon)."]}